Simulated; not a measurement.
{"reaction": "TaF4(OH) → TaF3(OH) + F", "what": "Loss of F from tetrafluoro(hydroxo)tantalum as a radical, in the gas", "ligands": {"OH": "hydroxo"}, "about": "Each species is calculated as one uncharged molecule in vacuum, in its lowest form found, whatever its form in a real solid, liquid or vapour. Molecules are chosen to fill series, and some have never been made.", "series": ["Loss of F from TaF4Z as a radical, in the gas", "Loss of F from TaFₙ(OH)₅₋ₙ as a radical, in the gas"], "method": {"program": "The DFT code, in Gaussian basis sets, with all electrons and scalar relativity (X2C).", "structures": "Shapes, conformers and spins were searched with the learned potential OrbMol-v2. The lowest few of each spin were then relaxed in PBE0-D3(BJ), which also gave the harmonic vibrations. That used x2c-TZVPPall on C and H, and the energies' basis on other atoms.", "energies": "Single points on those structures, each with a search for lower electronic states, in x2c-TZVPPall (quadruple zeta from K on) with added diffuse functions, and with no counterpoise correction. Open shells are unrestricted, and so is a singlet where that lowers it. Each species has the spin that is lowest in ωB97M-V, which is the main method. ωB97M(2) is a double hybrid. Its second-order term can fail badly for a partly filled d shell, above all in the first row.", "CCSD(T)": "On restricted Hartree–Fock orbitals, in x2c-TZVPPall, plus MP2's change on going to x2c-QZVPPall with added diffuse functions. Hf to Hg instead have cc-pwCVTZ-PP and cc-pwCVQZ-PP, with core potentials. The valence is correlated, with any shells just under it, and the rest is frozen. It isn't extrapolated to a complete basis.", "thermal_terms": "An ideal gas at 1 bar, of rigid rotors with PBE0-D3(BJ)'s unscaled harmonic vibrations. The entropy of modes under about 100 cm⁻¹ is damped by Grimme's formula. Only one conformer counts, so entropies and free energies of floppy molecules are rough. All the methods share these terms, and the spin–orbit shift.", "charges_and_bond_orders": "Intrinsic charges and spin populations come from the DFT code's own form of intrinsic atomic orbitals, and bond orders are Wiberg–Mayer indices in similar orbitals.", "spin_orbit_coupling": "Its shift is that of self-consistent two-component PBE0, in a triple-zeta basis with spin–orbit core potentials on heavy atoms. A light degenerate radical has its first-order lowering instead, and a free F, Cl or Br atom has its hydride's shift plus that lowering (an atom's from the DFT code's built-in PBE atom)."}, "check_against_measurements": "On 30 measured transition metals' bond enthalpies (nearly all to F, Cl or methyl, and none of them to Zr or Hf), ωB97M-V is off by a mean of 18 kJ/mol (4.8%), and passes the marks that were set beforehand. Its changes between like molecules are 23% off, and 47 of the 49 clear ones have the right sign. The other methods' mean errors are PBE0-D3(BJ) 3.7%, r²SCAN-D4 6.2%, ωB97M(2) 5.3%, CCSD(T) 3.8% on 25. CCSD(T)'s leaves out 1 case with a free Cu atom or opposed spins, withheld by a rule made after this check showed that such values can be far off.", "check_of_the_search": "Of 139 random reactions that were searched again, with 2.5 times the effort and other random starts, 0 of 263 species and 2 of 32 saddles came out over 4 kJ/mol lower. The largest fall in a barrier was 41 kJ/mol (13%). The reaction enthalpies moved by a mean of 0.1 kJ/mol (0.04%). That leaves out 1 whose repeat hadn't ended.", "products_less_reactants": {"enthalpy_at_298_K_kJ_per_mol": {"ωB97M-V": 577.2, "PBE0-D3(BJ)": 567.6, "r²SCAN-D4": 587.3, "ωB97M(2)": 580.1, "CCSD(T)": 587.0}, "agreement": "The 5 values agree on its sign. They span 20 kJ/mol, or 3% of ωB97M-V's.", "its_parts_kJ_per_mol": {"ωB97M-V electronic energy": 583.8, "spin–orbit shift": -2.8, "PBE0-D3(BJ) zero-point energy": -7.7, "heating to 298 K": 3.9}, "PBE0-D3(BJ)_entropy_at_298_K_J_per_mol_K": 146, "ωB97M-V_Gibbs_energy_at_1_bar_kJ_per_mol": {"298 K": 534, "500 K": 503, "700 K": 473}, "D3(BJ)_dispersion's_part_of_PBE0's_value_kJ_per_mol": 2.4}, "the_broken_bond_in_PBE0-D3(BJ)": {"ligand": "F", "distances_Å": {"Ta–F": 1.885}, "bond_order": 0.77, "relaxed_force_constant_N_per_m": 420, "ligand's_intrinsic_charge_e": -0.5, "ligand's_Bader_charge_e": -0.69, "electronic_energy_to_part_the_unrelaxed_fragments_kJ_per_mol": 691, "their_relaxation_afterwards_kJ_per_mol": {"the rest": -117, "the ligand": 0}}, "ceilings_on_the_rate": {"method": "A rough ceiling, as no path was searched: the equilibrium constant, times the rate at which the two products would rejoin if every collision of hard spheres 5 Å across did so, and at most kT/h. A barrier to rejoining, a change of spin or the need to line up makes the real rate lower, perhaps by powers of ten. It's the forward rate alone, in the high-pressure limit, so a small molecule at a reactor's pressure can be far slower, and a surface far faster. The rates aren't checked against measurements, and an error of 10 kJ/mol changes one 8-fold at 300 °C. The methods share their entropies, whose error can be tenfold too, and isn't in the spread.", "200 °C": {"log10_of_the_rate_per_s": {"ωB97M-V": -46.1, "PBE0-D3(BJ)": -45.0, "r²SCAN-D4": -47.2, "ωB97M(2)": -46.4, "CCSD(T)": -47.1}, "spread_across_methods_in_powers_of_ten": 2.2, "in_ωB97M-V": {"set_by": "the products' parting", "ΔH_kJ_per_mol": 578, "log10_of_the_prefactor_of_exp(−ΔH/RT)_per_s": 17.7}}, "300 °C": {"log10_of_the_rate_per_s": {"ωB97M-V": -35.0, "PBE0-D3(BJ)": -34.1, "r²SCAN-D4": -35.9, "ωB97M(2)": -35.2, "CCSD(T)": -35.8}, "spread_across_methods_in_powers_of_ten": 1.8, "in_ωB97M-V": {"set_by": "the products' parting", "ΔH_kJ_per_mol": 578, "log10_of_the_prefactor_of_exp(−ΔH/RT)_per_s": 17.7}}, "400 °C": {"log10_of_the_rate_per_s": {"ωB97M-V": -27.1, "PBE0-D3(BJ)": -26.4, "r²SCAN-D4": -27.9, "ωB97M(2)": -27.4, "CCSD(T)": -27.9}, "spread_across_methods_in_powers_of_ten": 1.5, "in_ωB97M-V": {"set_by": "the products' parting", "ΔH_kJ_per_mol": 578, "log10_of_the_prefactor_of_exp(−ΔH/RT)_per_s": 17.7}}}, "species": [{"species": "TaF4(OH)", "name": "tetrafluoro(hydroxo)tantalum", "formula": "HF4OTa", "spin": "singlet", "starts_relaxed": {"by the learned potential": 24, "by DFT, until clearly higher": 4}, "in_PBE0-D3(BJ)": {"bonds_to_the_centre": [{"ligand": "F", "count": 2, "distances_Å": {"Ta–F": 1.85}, "bond_order": 0.84, "relaxed_force_constant_N_per_m": 471, "ligand's_intrinsic_charge_e": -0.46}, {"ligand": "F", "count": 1, "distances_Å": {"Ta–F": 1.873}, "bond_order": 0.8, "relaxed_force_constant_N_per_m": 447, "ligand's_intrinsic_charge_e": -0.48}, {"ligand": "F", "count": 1, "distances_Å": {"Ta–F": 1.885}, "bond_order": 0.77, "relaxed_force_constant_N_per_m": 420, "ligand's_intrinsic_charge_e": -0.5}, {"ligand": "OH", "count": 1, "distances_Å": {"Ta–O": 1.867}, "bond_order": 1.06, "relaxed_force_constant_N_per_m": 411, "ligand's_intrinsic_charge_e": -0.31}], "angles_degrees": {"F–Ta–F": [89, 90, 123, 178], "F–Ta–O": [91, 118]}, "centre's_charge_e": {"intrinsic": 2.2, "Bader": 3.21}, "dipole_moment_D": 2.15, "highest_filled_level_eV": -11.15, "orbital_gap_eV": 8.92, "zero_point_energy_kJ_per_mol": 58.2, "entropy_at_298_K_J_per_mol_K": 372, "strongest_harmonic_infrared_bands_[cm⁻¹,km/mol]": [[366, 124], [569, 156], [664, 245], [699, 175], [3908, 227]], "atoms_Å": "Ta 0.000 0.000 0.000; F 1.756 -0.328 -0.482; F -0.582 -1.324 -1.191; F -0.854 -0.869 1.392; F 0.615 1.289 1.230; O -0.945 1.310 -0.937; H -0.976 2.242 -0.713"}}, {"species": "TaF3(OH)", "name": "trifluoro(hydroxo)tantalum", "formula": "HF3OTa", "spin": "doublet", "⟨S²⟩_in_ωB97M-V": 0.751, "starts_relaxed": {"by the learned potential": 24, "by DFT, until clearly higher": 5}, "in_PBE0-D3(BJ)": {"bonds_to_the_centre": [{"ligand": "F", "count": 3, "distances_Å": {"Ta–F": 1.865}, "bond_order": 0.83, "relaxed_force_constant_N_per_m": 452, "ligand's_intrinsic_charge_e": -0.48}, {"ligand": "OH", "count": 1, "distances_Å": {"Ta–O": 1.867}, "bond_order": 1.08, "relaxed_force_constant_N_per_m": 439, "ligand's_intrinsic_charge_e": -0.33}], "angles_degrees": {"F–Ta–F": [95, 139], "F–Ta–O": [99, 141]}, "centre's_charge_e": {"intrinsic": 1.77, "Bader": 2.65}, "centre's_intrinsic_spin_population": 0.96, "dipole_moment_D": 2.75, "highest_filled_level_eV": -6.07, "orbital_gap_eV": 3.83, "zero_point_energy_kJ_per_mol": 50.5, "entropy_at_298_K_J_per_mol_K": 359, "strongest_harmonic_infrared_bands_[cm⁻¹,km/mol]": [[293, 128], [507, 171], [657, 88], [666, 202], [3972, 261]], "atoms_Å": "Ta 0.000 0.000 0.000; F -0.113 -1.161 -1.455; F -0.394 1.529 -0.996; F -1.021 0.511 1.475; O 1.416 -0.815 0.903; H 2.338 -0.702 1.124"}}, {"species": "F", "name": "fluorine atom", "formula": "F", "smiles": "[F]", "spin": "doublet", "⟨S²⟩_in_ωB97M-V": 0.752}], "run_times": ["search over shapes, conformers and spins, with the learned potential OrbMol-v2, 2 runs (6 to 7 atoms): 27 to 31 s each on 4 vCPUs (AMD EPYC, Intel Xeon).", "PBE0-D3(BJ) relaxations and vibrations, in the DFT code, 3 runs (1 to 7 atoms): 4 to 1,505 s each on 4 vCPUs (AMD EPYC).", "single points in four functionals, with PBE0's charges and bond orders, in the DFT code, 3 runs (1 to 7 atoms): 3 to 152 s each on 4 vCPUs (AMD EPYC).", "PBE0 single points without and with spin–orbit coupling, in the DFT code, 3 runs (2 to 7 atoms): 3 to 43 s each on 4 vCPUs (AMD EPYC).", "CCSD(T) in a triple-zeta basis, and MP2 in a quadruple-zeta one, in the DFT code (7 atoms): 34 s on 16 vCPUs (AMD EPYC).", "CCSD(T) in a triple-zeta basis, and MP2 in a quadruple-zeta one, in the DFT code (6 atoms): 356 s on 8 vCPUs (AMD EPYC).", "CCSD(T) in a triple-zeta basis, and MP2 in a quadruple-zeta one, in the DFT code (1 atoms): 4 s on 4 vCPUs (AMD EPYC).", "PBE0-D3(BJ) single points of the two unrelaxed fragments, in the DFT code (6 atoms): 15 s on 4 vCPUs (AMD EPYC)."]}